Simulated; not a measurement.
{"formula": "Sr6Sn2NSe", "space_group": "Fm-3m", "property": "Bader charges", "method": {"name": "r²SCAN+rVV10, with Bader's analysis of the density", "program": "our DFT code", "known_error": "In our tests on over 100 crystals, our DFT code's and VASP's mean charges of an element differed by 0.01 e in the median, and by about 0.3 e at most, in perchlorates, where our DFT code's match a calculation with all the electrons."}, "notes": ["A Bader charge is not an oxidation state: in a salt it's usually smaller, and in an alloy it also counts how the atoms share the space.", "Our own script averages the atoms' charges, and gives any maximum of the density on a bond between two like atoms of a non-metal or metalloid to those atoms.", "Electrons between the atoms, as in an electride, count as an atom's unless the density has a maximum there.", "The values leave out spin–orbit coupling."], "values": {"mean_charges_e": {"Sr": 1.35, "Sn": -2.23, "N": -2.04, "Se": -1.57}, "mean_basin_volumes_Å3": {"Sr": 22.1, "Sn": 69.3, "N": 20.3, "Se": 36.1}}, "structure": {"cell": {"a": 10.941}, "sites": [["Sr", "24e", 0.2328, 0, 0], ["Sn", "8c", 0.25, 0.25, 0.25], ["N", "4a", 0, 0, 0], ["Se", "4b", 0.5, 0.5, 0.5]], "relaxed_in": "r²SCAN+rVV10", "starting_structure": "a calculated one from the Alexandria database"}, "ground_state": {"method": "r²SCAN+rVV10", "program": "our DFT code", "energy_above_hull_meV_per_atom": 91, "magnetic_order": "none"}, "run_times": {"this_property": ["Our DFT code, r²SCAN+rVV10 single point with Bader charges (10 atoms, 7×7×7 k-mesh): 28 s on 4 vCPUs (Intel Xeon)."]}}